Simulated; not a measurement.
{"series": "Core levels after adsorption of AlMe3 on amorphous SiO₂", "what_changes": "how the surface is ended", "about": "These values are gathered from the members' own records, and the series may have further members that aren't given here. A pair of members is compared in the methods that have both. The methods disagree on it if two put it in opposite orders, each by more than any stated margin, and it's otherwise too close to tell if one is within that margin. Signs are counted likewise. A percentage is null where the mean size is within the margin. Agreement between methods doesn't show that they're right.", "quantities": [{"quantity": "Al 2p3/2 binding energy from the clean face's vacuum level, in eV", "methods_and_checks": ["Plane-wave PAW DFT in VASP 6.6.1, as the difference of total energies with and without a core hole, corrected on a surface for the hole's periodic images. Each functional takes the same structure, which r²SCAN+rVV10 in our DFT code relaxed, mostly from a learned potential's proposal. Each element's binding energies are tied to one measured line, so the functionals' agreement on their size shows little, and it's their changes between members that test them. The runs have a frozen core, and on our test molecules r²SCAN's 2p shifts of Al, Si, P and S were on average 6 to 7% larger than all-electron PySCF's, by up to 0.6 eV, and some metals' were off by as large a share or more. A small shift whose initial- and final-state parts nearly cancel can be off by a larger one. A member with unlike atoms of an element gives the sort that its note names. Unless the quantity names an element, that atom can be of another element from one member to the next, as the one that binds comes first. Outside metals each face has its own zero, its vacuum level, so a change of binding energy between faces includes that of their potentials, and spectra wouldn't show it as it stands. Members can differ in their site and coverage, and their own records have the known errors."], "members": [{"member": "amorphous SiO₂ with 4.1 Si–CH₃ per nm²", "note": "2p3/2 of Al in AlMe3, bonded to 3 C, and to O of the surface; its sort is unchecked against measurements", "r²SCAN": 77.3, "HSE06": 77.23, "PBEsol": 77.21}, {"member": "amorphous SiO₂ with 4.1 OH per nm²", "note": "2p3/2 of Al in AlMe3, bonded to 3 C, and to O of the surface; its sort is unchecked against measurements", "r²SCAN": 77.7, "HSE06": 77.64, "PBEsol": 77.61}, {"member": "dried amorphous SiO₂, with strained, exposed Si and 1.4 free OH per nm²", "note": "2p3/2 of Al in AlMe3, bonded to 2 C, and to O of the surface; its own record has a doubt; its sort is unchecked against measurements", "r²SCAN": 80.25, "HSE06": 80.24, "PBEsol": 80.09}], "agreement": {"margin": 0.1, "all methods": {"on_each_member's_sign": {"agree": 3, "disagree": 0}, "on_each_pair's_order": {"agree": 3, "disagree": 0}}, "HSE06 against r²SCAN": {"on_each_member's_sign": {"agree": 3, "disagree": 0}, "on_each_pair's_order": {"agree": 3, "disagree": 0}, "mean_difference": -0.0467, "mean_absolute_difference_as_percent_of_the_mean_size": 0.1, "mean_absolute_difference_in_changes_between_members_as_percent_of_their_mean_size": 2.0}, "PBEsol against r²SCAN": {"on_each_member's_sign": {"agree": 3, "disagree": 0}, "on_each_pair's_order": {"agree": 3, "disagree": 0}, "mean_difference": -0.113, "mean_absolute_difference_as_percent_of_the_mean_size": 0.1, "mean_absolute_difference_in_changes_between_members_as_percent_of_their_mean_size": 2.4}}}, {"quantity": "shift from free AlMe3's Al bonded to 3 C, in eV", "methods_and_checks": ["Plane-wave PAW DFT in VASP 6.6.1, as the difference of total energies with and without a core hole, corrected on a surface for the hole's periodic images. Each functional takes the same structure, which r²SCAN+rVV10 in our DFT code relaxed, mostly from a learned potential's proposal. Each element's binding energies are tied to one measured line, so the functionals' agreement on their size shows little, and it's their changes between members that test them. The runs have a frozen core, and on our test molecules r²SCAN's 2p shifts of Al, Si, P and S were on average 6 to 7% larger than all-electron PySCF's, by up to 0.6 eV, and some metals' were off by as large a share or more. A small shift whose initial- and final-state parts nearly cancel can be off by a larger one. A member with unlike atoms of an element gives the sort that its note names. Unless the quantity names an element, that atom can be of another element from one member to the next, as the one that binds comes first. Outside metals each face has its own zero, its vacuum level, so a change of binding energy between faces includes that of their potentials, and spectra wouldn't show it as it stands. Members can differ in their site and coverage, and their own records have the known errors."], "members": [{"member": "amorphous SiO₂ with 4.1 Si–CH₃ per nm²", "note": "2p3/2 of Al in AlMe3, bonded to 3 C, and to O of the surface; counted from free AlMe3's Al bonded to 3 C; its sort is unchecked against measurements", "r²SCAN": -2.04, "HSE06": -2.07, "PBEsol": -2.11}, {"member": "amorphous SiO₂ with 4.1 OH per nm²", "note": "2p3/2 of Al in AlMe3, bonded to 3 C, and to O of the surface; counted from free AlMe3's Al bonded to 3 C; its sort is unchecked against measurements", "r²SCAN": -1.64, "HSE06": -1.66, "PBEsol": -1.7}, {"member": "dried amorphous SiO₂, with strained, exposed Si and 1.4 free OH per nm²", "note": "2p3/2 of Al in AlMe3, bonded to 2 C, and to O of the surface; counted from free AlMe3's Al bonded to 3 C; its own record has a doubt; its sort is unchecked against measurements", "r²SCAN": 0.91, "HSE06": 0.94, "PBEsol": 0.77}], "agreement": {"margin": 0.1, "all methods": {"on_each_member's_sign": {"agree": 3, "disagree": 0}, "on_each_pair's_order": {"agree": 3, "disagree": 0}}, "HSE06 against r²SCAN": {"on_each_member's_sign": {"agree": 3, "disagree": 0}, "on_each_pair's_order": {"agree": 3, "disagree": 0}, "mean_difference": -0.00667, "mean_absolute_difference_as_percent_of_the_mean_size": 1.7, "mean_absolute_difference_in_changes_between_members_as_percent_of_their_mean_size": 2.0}, "PBEsol against r²SCAN": {"on_each_member's_sign": {"agree": 3, "disagree": 0}, "on_each_pair's_order": {"agree": 3, "disagree": 0}, "mean_difference": -0.09, "mean_absolute_difference_as_percent_of_the_mean_size": 5.9, "mean_absolute_difference_in_changes_between_members_as_percent_of_their_mean_size": 2.7}}}, {"quantity": "C 1s binding energy from the clean face's vacuum level, in eV", "methods_and_checks": ["Plane-wave PAW DFT in VASP 6.6.1, as the difference of total energies with and without a core hole, corrected on a surface for the hole's periodic images. Each functional takes the same structure, which r²SCAN+rVV10 in our DFT code relaxed, mostly from a learned potential's proposal. Each element's binding energies are tied to one measured line, so the functionals' agreement on their size shows little, and it's their changes between members that test them. The runs have a frozen core, and on our test molecules r²SCAN's 2p shifts of Al, Si, P and S were on average 6 to 7% larger than all-electron PySCF's, by up to 0.6 eV, and some metals' were off by as large a share or more. A small shift whose initial- and final-state parts nearly cancel can be off by a larger one. A member with unlike atoms of an element gives the sort that its note names. Unless the quantity names an element, that atom can be of another element from one member to the next, as the one that binds comes first. Outside metals each face has its own zero, its vacuum level, so a change of binding energy between faces includes that of their potentials, and spectra wouldn't show it as it stands. Members can differ in their site and coverage, and their own records have the known errors."], "members": [{"member": "amorphous SiO₂ with 4.1 Si–CH₃ per nm²", "note": "1s of C in AlMe3, bonded to 3 H and Al; its sort is unchecked against measurements", "r²SCAN": 287.61, "HSE06": 287.63, "PBEsol": 287.68}, {"member": "amorphous SiO₂ with 4.1 OH per nm²", "note": "1s of C in AlMe3, bonded to 3 H and Al; the mean of 2 at 288.09 and 1 at 288.65 in r²SCAN; its sort is unchecked against measurements", "r²SCAN": 288.28, "HSE06": 288.31, "PBEsol": 288.35}, {"member": "dried amorphous SiO₂, with strained, exposed Si and 1.4 free OH per nm²", "note": "1s of C in AlMe3, bonded to 3 H, and to Si of the surface; its own record has a doubt; its sort is unchecked against measurements", "r²SCAN": 290.51, "HSE06": 290.55, "PBEsol": 290.54}], "agreement": {"margin": 0.1, "all methods": {"on_each_member's_sign": {"agree": 3, "disagree": 0}, "on_each_pair's_order": {"agree": 3, "disagree": 0}}, "HSE06 against r²SCAN": {"on_each_member's_sign": {"agree": 3, "disagree": 0}, "on_each_pair's_order": {"agree": 3, "disagree": 0}, "mean_difference": 0.03, "mean_absolute_difference_as_percent_of_the_mean_size": 0.0, "mean_absolute_difference_in_changes_between_members_as_percent_of_their_mean_size": 0.7}, "PBEsol against r²SCAN": {"on_each_member's_sign": {"agree": 3, "disagree": 0}, "on_each_pair's_order": {"agree": 3, "disagree": 0}, "mean_difference": 0.0567, "mean_absolute_difference_as_percent_of_the_mean_size": 0.0, "mean_absolute_difference_in_changes_between_members_as_percent_of_their_mean_size": 1.4}}}, {"quantity": "shift from free AlMe3's C bonded to 3 H and Al, in eV", "methods_and_checks": ["Plane-wave PAW DFT in VASP 6.6.1, as the difference of total energies with and without a core hole, corrected on a surface for the hole's periodic images. Each functional takes the same structure, which r²SCAN+rVV10 in our DFT code relaxed, mostly from a learned potential's proposal. Each element's binding energies are tied to one measured line, so the functionals' agreement on their size shows little, and it's their changes between members that test them. The runs have a frozen core, and on our test molecules r²SCAN's 2p shifts of Al, Si, P and S were on average 6 to 7% larger than all-electron PySCF's, by up to 0.6 eV, and some metals' were off by as large a share or more. A small shift whose initial- and final-state parts nearly cancel can be off by a larger one. A member with unlike atoms of an element gives the sort that its note names. Unless the quantity names an element, that atom can be of another element from one member to the next, as the one that binds comes first. Outside metals each face has its own zero, its vacuum level, so a change of binding energy between faces includes that of their potentials, and spectra wouldn't show it as it stands. Members can differ in their site and coverage, and their own records have the known errors."], "members": [{"member": "amorphous SiO₂ with 4.1 Si–CH₃ per nm²", "note": "1s of C in AlMe3, bonded to 3 H and Al; counted from free AlMe3's C bonded to 3 H and Al; its sort is unchecked against measurements", "r²SCAN": -1.84, "HSE06": -1.85, "PBEsol": -1.87}, {"member": "amorphous SiO₂ with 4.1 OH per nm²", "note": "1s of C in AlMe3, bonded to 3 H and Al; the mean of 2 at -1.37 and 1 at -0.80 in r²SCAN; counted from free AlMe3's C bonded to 3 H and Al; its sort is unchecked against measurements", "r²SCAN": -1.18, "HSE06": -1.17, "PBEsol": -1.19}, {"member": "dried amorphous SiO₂, with strained, exposed Si and 1.4 free OH per nm²", "note": "1s of C in AlMe3, bonded to 3 H, and to Si of the surface; counted from free AlMe3's C bonded to 3 H and Al; its own record has a doubt; its sort is unchecked against measurements", "r²SCAN": 1.05, "HSE06": 1.07, "PBEsol": 1.0}], "agreement": {"margin": 0.1, "all methods": {"on_each_member's_sign": {"agree": 3, "disagree": 0}, "on_each_pair's_order": {"agree": 3, "disagree": 0}}, "HSE06 against r²SCAN": {"on_each_member's_sign": {"agree": 3, "disagree": 0}, "on_each_pair's_order": {"agree": 3, "disagree": 0}, "mean_difference": 0.00667, "mean_absolute_difference_as_percent_of_the_mean_size": 1.0, "mean_absolute_difference_in_changes_between_members_as_percent_of_their_mean_size": 1.0}, "PBEsol against r²SCAN": {"on_each_member's_sign": {"agree": 3, "disagree": 0}, "on_each_pair's_order": {"agree": 3, "disagree": 0}, "mean_difference": -0.03, "mean_absolute_difference_as_percent_of_the_mean_size": 2.2, "mean_absolute_difference_in_changes_between_members_as_percent_of_their_mean_size": 1.4}}}, {"quantity": "shift from the substrate's own line, of a surface atom that the species has changed, in eV", "methods_and_checks": ["Plane-wave PAW DFT in VASP 6.6.1, as the difference of total energies with and without a core hole, corrected on a surface for the hole's periodic images. Each functional takes the same structure, which r²SCAN+rVV10 in our DFT code relaxed, mostly from a learned potential's proposal. Each element's binding energies are tied to one measured line, so the functionals' agreement on their size shows little, and it's their changes between members that test them. The runs have a frozen core, and on our test molecules r²SCAN's 2p shifts of Al, Si, P and S were on average 6 to 7% larger than all-electron PySCF's, by up to 0.6 eV, and some metals' were off by as large a share or more. A small shift whose initial- and final-state parts nearly cancel can be off by a larger one. A member with unlike atoms of an element gives the sort that its note names. Unless the quantity names an element, that atom can be of another element from one member to the next, as the one that binds comes first. Outside metals each face has its own zero, its vacuum level, so a change of binding energy between faces includes that of their potentials, and spectra wouldn't show it as it stands. Members can differ in their site and coverage, and their own records have the known errors."], "members": [{"member": "amorphous SiO₂ with 4.1 Si–CH₃ per nm²", "note": "1s of surface O bonded to 2 Si, and to Al of the species; its sort is unchecked against measurements", "r²SCAN": 0.51, "HSE06": 0.52, "PBEsol": 0.49}, {"member": "amorphous SiO₂ with 4.1 OH per nm²", "note": "1s of surface O bonded to H and Si, and to Al of the species; its sort is unchecked against measurements", "r²SCAN": 0.54, "HSE06": 0.55, "PBEsol": 0.51}, {"member": "dried amorphous SiO₂, with strained, exposed Si and 1.4 free OH per nm²", "note": "2p3/2 of surface Si bonded to 4 O, and to C of the species; its own record has a doubt; its sort is unchecked against measurements", "r²SCAN": 0.1, "HSE06": 0.13, "PBEsol": 0.12}], "agreement": {"margin": 0.1, "all methods": {"on_each_member's_sign": {"agree": 2, "disagree": 0, "too_close_to_tell": 1}, "on_each_pair's_order": {"agree": 2, "disagree": 0, "too_close_to_tell": 1}}, "HSE06 against r²SCAN": {"on_each_member's_sign": {"agree": 2, "disagree": 0, "too_close_to_tell": 1}, "on_each_pair's_order": {"agree": 2, "disagree": 0, "too_close_to_tell": 1}, "mean_difference": 0.0167, "mean_absolute_difference_as_percent_of_the_mean_size": 4.3, "mean_absolute_difference_in_changes_between_members_as_percent_of_their_mean_size": 4.5}, "PBEsol against r²SCAN": {"on_each_member's_sign": {"agree": 2, "disagree": 0, "too_close_to_tell": 1}, "on_each_pair's_order": {"agree": 2, "disagree": 0, "too_close_to_tell": 1}, "mean_difference": -0.01, "mean_absolute_difference_as_percent_of_the_mean_size": 6.1, "mean_absolute_difference_in_changes_between_members_as_percent_of_their_mean_size": 11.4}}}]}